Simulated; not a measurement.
{"formula": "Mg2AgGa", "space_group": "P4/mmm", "property": "electric field gradients and quadrupole couplings", "method": {"name": "r²SCAN", "program": "dft", "known_error": "In our tests on 74 crystals, 83 quadrupole couplings of various elements lay typically 10% from the measured ones, and within 25% four times in five, though small ones can be far off."}, "notes": ["The gradients are for atoms at rest. Vzz is the tensor's principal value of largest size. A coupling is the size of eQVzz/h, for the isotope's tabulated quadrupole moment Q (Stone, IAEA, INDC(NDS)-0833, 2021)."], "caution": "Some of these results are doubtful; see the notes after them.", "structure": {"cell": {"a": 3.355, "c": 6.495}, "sites": [["Mg", "2g", 0, 0, 0.2473], ["Ag", "1c", 0.5, 0.5, 0], ["Ga", "1d", 0.5, 0.5, 0.5]], "relaxed_in": "r²SCAN", "starting_structure": "a calculated one from the Alexandria database"}, "values": {"sites": {"Mg": {"Vzz_1e21_V_per_m2": -0.19, "asymmetry": 0.0, "isotope": "25Mg", "quadrupole_coupling_size_MHz": 0.915, "highest_NQR_line_MHz": 0.274}, "Ag": {"Vzz_1e21_V_per_m2": 0.56, "asymmetry": 0.0}, "Ga": {"Vzz_1e21_V_per_m2": -1.15, "asymmetry": 0.0, "Vzz_axis": "along c", "isotope": "69Ga", "quadrupole_coupling_size_MHz": 4.75, "highest_NQR_line_MHz": 2.37}}}, "ground_state": {"method": "r²SCAN", "program": "dft", "energy_above_hull_meV_per_atom": 30, "magnetic_order": "none"}, "notes_on_the_results": {"notes": ["By Löwdin's projections, Ga's p orbital along the axis of Vzz holds 1.17 electrons, and the two across it 0.95 each on average. These counts move charge from anions to cations, so they compare only between sites with like neighbours, and to about 0.03 electron. In our tests such counts followed large changes of a gradient, but not always those of about 10%.", "At Mg and Ag, a coarser mesh of k-points may change the gradient by up to a quarter, or by 0.04 × 10²¹ V/m² where it is small."]}, "run_times": {"this_property": ["r²SCAN single point with electric field gradients (4 atoms, 13,750 k-points): 13 s on 16 vCPUs (AMD EPYC).", "r²SCAN single point with electric field gradients (4 atoms, 5,202 k-points): 24 s on 4 vCPUs (AMD EPYC).", "r²SCAN single point (4 atoms, 2,744 k-points): 18 s on 4 vCPUs (AMD EPYC).", "Together these used 6.3 vCPU-minutes."]}}